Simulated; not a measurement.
{"formula": "La3CoIn", "space_group": "Pm-3m", "property": "orbital make-up of the electronic states", "method": {"name": "r²SCAN, with Löwdin's projections of the states", "program": "our DFT code", "known_error": "In our tests on 61 crystals, our DFT code and VASP agreed within 0.05 eV on a centre and 1 point on a share nine times in ten, but another choice of orbitals often changes a share by 10 to 60% of itself, and typically moves a centre by 0.1 eV, or by 0.3 for an early metal's d and 0.7 for a metal's p."}, "notes": ["Our DFT code projects the states on free atoms' orbitals, made orthogonal by Löwdin's method, and our own script averages over energy, so counts and shares are approximate.", "A shell's centre is the mean energy of the middle 80% of its filled states, over all its element's atoms, and its marks are the means around their 10% and 90% points. Its count includes its share of the bonds, so a formally empty shell has one too.", "Energies are from the Fermi level, and states are counted down to −12 eV, or −17 for La 5d, In 5s and In 5p. A shell may have gaps between its marks, so its centre is a mean and needn't be a level. Weight in a distant band can pull a mark far out, and the centre too.", "Densities of states are of both spins, and are converged to about 5%, except beside narrow peaks and in dips. Those at the Fermi level are averaged over about 0.1 eV, so beside a steep edge they take in its tail.", "The rest of the states lies in shells that aren't named, such as most elements' outer s, or in no orbital, as between the atoms. Most metals' empty p shells aren't projected on, so their neighbours' counts and shares take in part of that weight.", "The d shell of La is wide enough to take in part of the neighbours' states, so its weight in the filled states and at the Fermi level can be too high.", "The f shell of La is empty in the free atom, so its count is mixed in from other states, and its weight in the filled states and at the Fermi level depends much on the projection.", "These states are calculated without spin–orbit coupling, which would split In 5p.", "The remaining notes are on the crystal's structure and ground state.", "r²SCAN puts the magnetic metals Cr, Fe and Co too low in energy beside many of their compounds, so one that has been made can seem unstable, most of all where that element is among its competing phases."], "caution": "The crystal's structure or ground state is in some doubt; see the notes after the results.", "structure": {"cell": {"a": 5.302}, "sites": [["La", "3c", 0, 0.5, 0.5], ["Co", "1b", 0.5, 0.5, 0.5], ["In", "1a", 0, 0, 0]], "relaxed_in": "r²SCAN", "starting_structure": "a calculated one from the Open Quantum Materials Database"}, "values": {"filled_shells": {"La 5d": {"electrons_per_atom": 2.2, "centre_eV": -1.7, "lower_mark_eV": -3.7, "upper_mark_eV": -0.2}, "La 4f": {"electrons_per_atom": 0.2, "centre_eV": -1.39, "lower_mark_eV": -2.6, "upper_mark_eV": -0.2}, "Co 3d": {"electrons_per_atom": 7.9, "centre_eV": -2.28, "lower_mark_eV": -2.8, "upper_mark_eV": -1.4}, "In 5s": {"electrons_per_atom": 1.3, "centre_eV": -4.84, "lower_mark_eV": -5.2, "upper_mark_eV": -4.2}, "In 5p": {"electrons_per_atom": 2.4, "centre_eV": -0.81, "lower_mark_eV": -1.8, "upper_mark_eV": -0.2}}, "states_at_the_fermi_level_per_eV_per_atom": 0.82, "mean_states_per_eV_per_atom_in_ranges_from_the_fermi_level": {"−1.5 to 0 eV": 0.97, "−0.3 to 0 eV": 1.09, "0 to 0.3 eV": 0.63, "0 to 1.5 eV": 1.0}, "shares_at_the_fermi_level_percent": {"La 5d": 48, "In 5p": 28, "La 4f": 8, "Co 3d": 7, "the rest": 9}, "states_at_the_fermi_level_per_eV_per_atom_of_its_element": {"La 5d": 0.66, "La 4f": 0.11, "Co 3d": 0.28, "In 5s": 0.013, "In 5p": 1.13}}, "ground_state": {"method": "r²SCAN", "program": "our DFT code", "energy_above_hull_meV_per_atom": 38, "magnetic_order": "none"}, "notes_on_the_results": {"notes": ["Within 1.5 eV of the Fermi level the density of states, per eV and atom and averaged over about 0.1 eV, is highest (1.53) at +1.35 eV. Within 1.5 eV of the Fermi level it is lowest (0.59) at +0.20 eV.", "The remaining notes are on the crystal's structure and ground state.", "Another structure of this formula, one built by analogy with a form of La₃CoTl, in space group P6_3/mmc, lies 37 meV per atom below the crystal."]}, "run_times": {"this_property": ["Our DFT code, r²SCAN single point with density of states (5 atoms, 7×7×7 k-mesh, 13×13×13 k-mesh for the density of states): 30 s on 4 vCPUs (Intel Xeon)."]}}